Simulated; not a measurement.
{"material": "amorphous TiO₂ on 4H-SiC", "family": "amorphous insulators on GaN and silicon carbide", "design": {"channel": "4H-SiC", "host": "Ti", "guest": null, "share": 0.3, "nitrogen": 0}, "what": "one periodic stack of amorphous TiO₂ and 4H-SiC(0001), with two interfaces", "formula": "Ti32C120H24O76Si120", "method": "Quenched from the melt with the learned potential PET-MAD, and partly relaxed in r²SCAN with the channel's inner planes held. The barriers use this stack's line-up, HSE06 edges for the channel, and dielectric-dependent PBE0 edges for the vibrating glass. The channel is two mirrored halves, whose backs are capped with hydrogen and face each other across a gap.", "check_against_measurements": {"summary": "Barriers for holes were compared with 18 photoemission values from three groups, mostly of simple oxides on GaN. A change of insulator within one group's values was 0.63 eV off, against 1.03 eV for predicting no change, but among the metal oxides alone it was hardly better than predicting no change. Barriers for electrons failed the same check (1.6 eV off, no better than no change), and oxynitrides, the interface's own dipole and the other properties are unchecked.", "properties": {"barrier for holes": {"bar": "missed, with an error in a change of 0.63 eV, where 0.5 was allowed and predicting no change gives 1.03", "least_change_taken_as_resolved": "0.65 eV"}}, "failed": {"barrier for electrons": "an error in a change of 1.63 eV, against a bar of 0.50 and 1.60 for predicting no change"}}, "caveats": ["The hybrid's gaps of these glasses can miss those of real films by about 2 eV either way. Silica's is 9.9 eV against a measured 8.9 (Afanas'ev and Stesmans, 2000), and MgO's barriers on GaN are 2.3 eV for holes and 0.1 for electrons, against a measured 1.2 and 2.8 (Supardan and colleagues, 2019)."], "caution": "Some of these results are doubtful; see the notes after them.", "quench_ps": 13.8, "barriers_ev": {"electrons": 0.014, "holes": 1.509}, "r2scan_gap_at_one_k_point_ev": 1.003, "largest_force_left_ev_angstrom": 0.046, "structure_from_learned_potential": {"lattice_angstrom": [[9.228, 5.328, 0.0], [-9.228, 5.328, 0.0], [0.0, 0.0, 43.926]], "sites_fractional": [["Si", 0.0049, 0.5025, 0.6246], ["Si", 0.1668, 0.8341, 0.6253], ["Si", 0.003, 0.0025, 0.6227], ["Si", 0.1666, 0.3351, 0.6231], ["Si", 0.3411, 0.6727, 0.6245], ["Si", 0.3359, 0.1725, 0.6241], ["Si", 0.5024, 0.502, 0.6238], ["Si", 0.669, 0.8388, 0.6242], ["Si", 0.5071, 0.0049, 0.625], ["Si", 0.6667, 0.3359, 0.6244], ["Si", 0.8371, 0.6736, 0.6242], ["Si", 0.8354, 0.1732, 0.6242], ["C", 0.1707, 0.6699, 0.6105], ["C", 0.3362, 0.0028, 0.6117], ["C", 0.1688, 0.1693, 0.609], ["C", 0.3352, 0.5024, 0.61], ["C", 0.5035, 0.8388, 0.6089], ["C", 0.5022, 0.3358, 0.609], ["C", 0.6686, 0.6703, 0.61], ["C", 0.8368, 0.0054, 0.6101], ["C", 0.6688, 0.1712, 0.6094], ["C", 0.8359, 0.5034, 0.6111], ["C", 0.0033, 0.8367, 0.6087], ["C", 0.0016, 0.3363, 0.6088], ["Si", 0.1674, 0.6673, 0.5672], ["Si", 0.3338, 0.0002, 0.5675], ["Si", 0.167, 0.167, 0.5664], ["Si", 0.3336, 0.5005, 0.5669], ["Si", 0.5004, 0.8344, 0.5666], ["Si", 0.5004, 0.3335, 0.5665], ["Si", 0.6669, 0.6673, 0.5669], ["Si", 0.8337, 0.001, 0.5669], ["Si", 0.6668, 0.1673, 0.5667], ["Si", 0.8336, 0.5004, 0.5673], ["Si", 0.0006, 0.8338, 0.5664], ["Si", 0.0, 0.3338, 0.5665], ["C", 0.1667, 0.5, 0.5523], ["C", 0.3333, 0.8333, 0.5523], ["C", 0.1667, 1.0, 0.5523], ["C", 0.3333, 0.3333, 0.5523], ["C", 0.5, 0.6667, 0.5523], ["C", 0.5, 0.1667, 0.5523], ["C", 0.6667, 0.5, 0.5523], ["C", 0.8333, 0.8333, 0.5523], ["C", 0.6667, 1.0, 0.5523], ["C", 0.8333, 0.3333, 0.5523], ["C", 0.0, 0.6667, 0.5523], ["C", 0.0, 0.1667, 0.5523], ["Si", 0.1667, 0.5, 0.5092], ["Si", 0.3333, 0.8333, 0.5092], ["Si", 0.1667, 1.0, 0.5092], ["Si", 0.3333, 0.3333, 0.5092], ["Si", 0.5, 0.6667, 0.5092], ["Si", 0.5, 0.1667, 0.5092], ["Si", 0.6667, 0.5, 0.5092], ["Si", 0.8333, 0.8333, 0.5092], ["Si", 0.6667, 1.0, 0.5092], ["Si", 0.8333, 0.3333, 0.5092], ["Si", 0.0, 0.6667, 0.5092], ["Si", 0.0, 0.1667, 0.5092], ["C", 0.1667, 0.6667, 0.4949], ["C", 0.3333, 0.0, 0.4949], ["C", 0.1667, 0.1667, 0.4949], ["C", 0.3333, 0.5, 0.4949], ["C", 0.5, 0.8333, 0.4949], ["C", 0.5, 0.3333, 0.4949], ["C", 0.6667, 0.6667, 0.4949], ["C", 0.8333, 0.0, 0.4949], ["C", 0.6667, 0.1667, 0.4949], ["C", 0.8333, 0.5, 0.4949], ["C", 0.0, 0.8333, 0.4949], ["C", 0.0, 0.3333, 0.4949], ["Si", 0.1667, 0.6667, 0.4519], ["Si", 0.3333, 0.0, 0.4519], ["Si", 0.1667, 0.1667, 0.4519], ["Si", 0.3333, 0.5, 0.4519], ["Si", 0.5, 0.8333, 0.4519], ["Si", 0.5, 0.3333, 0.4519], ["Si", 0.6667, 0.6667, 0.4519], ["Si", 0.8333, 0.0, 0.4519], ["Si", 0.6667, 0.1667, 0.4519], ["Si", 0.8333, 0.5, 0.4519], ["Si", 0.0, 0.8333, 0.4519], ["Si", 0.0, 0.3333, 0.4519], ["C", 1.0, 0.5, 0.4377], ["C", 0.1667, 0.8333, 0.4377], ["C", 0.0, 0.0, 0.4377], ["C", 0.1667, 0.3333, 0.4377], ["C", 0.3333, 0.6667, 0.4377], ["C", 0.3333, 0.1667, 0.4377], ["C", 0.5, 0.5, 0.4377], ["C", 0.6667, 0.8333, 0.4377], ["C", 0.5, 1.0, 0.4377], ["C", 0.6667, 0.3333, 0.4377], ["C", 0.8333, 0.6667, 0.4377], ["C", 0.8333, 0.1667, 0.4377], ["Si", 1.0, 0.5, 0.3946], ["Si", 0.1667, 0.8333, 0.3946], ["Si", 0.0, 0.0, 0.3946], ["Si", 0.1667, 0.3333, 0.3946], ["Si", 0.3333, 0.6667, 0.3946], ["Si", 0.3333, 0.1667, 0.3946], ["Si", 0.5, 0.5, 0.3946], ["Si", 0.6667, 0.8333, 0.3946], ["Si", 0.5, 1.0, 0.3946], ["Si", 0.6667, 0.3333, 0.3946], ["Si", 0.8333, 0.6667, 0.3946], ["Si", 0.8333, 0.1667, 0.3946], ["C", 0.1667, 0.6667, 0.3802], ["C", 0.3333, 0.0, 0.3802], ["C", 0.1667, 0.1667, 0.3802], ["C", 0.3333, 0.5, 0.3802], ["C", 0.5, 0.8333, 0.3802], ["C", 0.5, 0.3333, 0.3802], ["C", 0.6667, 0.6667, 0.3802], ["C", 0.8333, 0.0, 0.3802], ["C", 0.6667, 0.1667, 0.3802], ["C", 0.8333, 0.5, 0.3802], ["C", 0.0, 0.8333, 0.3802], ["C", 0.0, 0.3333, 0.3802], ["H", 0.1667, 0.6667, 0.3559], ["H", 0.3333, 0.0, 0.3559], ["H", 0.1667, 0.1667, 0.3559], ["H", 0.3333, 0.5, 0.3559], ["H", 0.5, 0.8333, 0.3559], ["H", 0.5, 0.3333, 0.3559], ["H", 0.6667, 0.6667, 0.3559], ["H", 0.8333, 0.0, 0.3559], ["H", 0.6667, 0.1667, 0.3559], ["H", 0.8333, 0.5, 0.3559], ["H", 0.0, 0.8333, 0.3559], ["H", 0.0, 0.3333, 0.3559], ["Si", 0.0008, 0.5028, 0.0009], ["Si", 0.1648, 0.8377, 0.0001], ["Si", 0.9998, 0.001, 0.0], ["Si", 0.1637, 0.3337, 0.0022], ["Si", 0.3331, 0.6657, 0.0007], ["Si", 0.3284, 0.1712, 0.9999], ["Si", 0.4986, 0.5016, 1.0], ["Si", 0.6632, 0.8345, 0.0008], ["Si", 0.491, 0.998, 0.9996], ["Si", 0.6636, 0.3392, 0.9988], ["Si", 0.8316, 0.6695, 0.0019], ["Si", 0.8306, 0.1708, 0.0003], ["C", 0.1675, 0.6708, 0.0138], ["C", 0.3295, 0.004, 0.0142], ["C", 0.1625, 0.1671, 0.0153], ["C", 0.3319, 0.4995, 0.0148], ["C", 0.4976, 0.8351, 0.0147], ["C", 0.4974, 0.3353, 0.014], ["C", 0.6641, 0.6682, 0.0149], ["C", 0.8319, 0.0021, 0.013], ["C", 0.6612, 0.168, 0.0125], ["C", 0.8326, 0.5016, 0.0142], ["C", 0.9989, 0.8356, 0.0149], ["C", 0.9978, 0.335, 0.0154], ["Si", 0.167, 0.6676, 0.0572], ["Si", 0.3327, 0.0008, 0.0573], ["Si", 0.1659, 0.1665, 0.0578], ["Si", 0.3334, 0.4998, 0.0577], ["Si", 0.4995, 0.8337, 0.0575], ["Si", 0.4996, 0.3336, 0.0572], ["Si", 0.6659, 0.6667, 0.0577], ["Si", 0.8333, 0.0005, 0.057], ["Si", 0.6654, 0.167, 0.0567], ["Si", 0.833, 0.4999, 0.0574], ["Si", 0.0002, 0.834, 0.0577], ["Si", 0.9996, 0.3335, 0.0579], ["C", 0.1667, 0.5, 0.0715], ["C", 0.3333, 0.8333, 0.0715], ["C", 0.1667, 1.0, 0.0715], ["C", 0.3333, 0.3333, 0.0715], ["C", 0.5, 0.6667, 0.0715], ["C", 0.5, 0.1667, 0.0715], ["C", 0.6667, 0.5, 0.0715], ["C", 0.8333, 0.8333, 0.0715], ["C", 0.6667, 1.0, 0.0715], ["C", 0.8333, 0.3333, 0.0715], ["C", 0.0, 0.6667, 0.0715], ["C", 0.0, 0.1667, 0.0715], ["Si", 0.1667, 0.5, 0.1146], ["Si", 0.3333, 0.8333, 0.1146], ["Si", 0.1667, 1.0, 0.1146], ["Si", 0.3333, 0.3333, 0.1146], ["Si", 0.5, 0.6667, 0.1146], ["Si", 0.5, 0.1667, 0.1146], ["Si", 0.6667, 0.5, 0.1146], ["Si", 0.8333, 0.8333, 0.1146], ["Si", 0.6667, 1.0, 0.1146], ["Si", 0.8333, 0.3333, 0.1146], ["Si", 0.0, 0.6667, 0.1146], ["Si", 0.0, 0.1667, 0.1146], ["C", 0.1667, 0.6667, 0.129], ["C", 0.3333, 0.0, 0.129], ["C", 0.1667, 0.1667, 0.129], ["C", 0.3333, 0.5, 0.129], ["C", 0.5, 0.8333, 0.129], ["C", 0.5, 0.3333, 0.129], ["C", 0.6667, 0.6667, 0.129], ["C", 0.8333, 0.0, 0.129], ["C", 0.6667, 0.1667, 0.129], ["C", 0.8333, 0.5, 0.129], ["C", 0.0, 0.8333, 0.129], ["C", 0.0, 0.3333, 0.129], ["Si", 0.1667, 0.6667, 0.172], ["Si", 0.3333, 0.0, 0.172], ["Si", 0.1667, 0.1667, 0.172], ["Si", 0.3333, 0.5, 0.172], ["Si", 0.5, 0.8333, 0.172], ["Si", 0.5, 0.3333, 0.172], ["Si", 0.6667, 0.6667, 0.172], ["Si", 0.8333, 0.0, 0.172], ["Si", 0.6667, 0.1667, 0.172], ["Si", 0.8333, 0.5, 0.172], ["Si", 0.0, 0.8333, 0.172], ["Si", 0.0, 0.3333, 0.172], ["C", 1.0, 0.5, 0.1862], ["C", 0.1667, 0.8333, 0.1862], ["C", 0.0, 0.0, 0.1862], ["C", 0.1667, 0.3333, 0.1862], ["C", 0.3333, 0.6667, 0.1862], ["C", 0.3333, 0.1667, 0.1862], ["C", 0.5, 0.5, 0.1862], ["C", 0.6667, 0.8333, 0.1862], ["C", 0.5, 1.0, 0.1862], ["C", 0.6667, 0.3333, 0.1862], ["C", 0.8333, 0.6667, 0.1862], ["C", 0.8333, 0.1667, 0.1862], ["Si", 1.0, 0.5, 0.2293], ["Si", 0.1667, 0.8333, 0.2293], ["Si", 0.0, 0.0, 0.2293], ["Si", 0.1667, 0.3333, 0.2293], ["Si", 0.3333, 0.6667, 0.2293], ["Si", 0.3333, 0.1667, 0.2293], ["Si", 0.5, 0.5, 0.2293], ["Si", 0.6667, 0.8333, 0.2293], ["Si", 0.5, 1.0, 0.2293], ["Si", 0.6667, 0.3333, 0.2293], ["Si", 0.8333, 0.6667, 0.2293], ["Si", 0.8333, 0.1667, 0.2293], ["C", 0.1667, 0.6667, 0.2436], ["C", 0.3333, 0.0, 0.2436], ["C", 0.1667, 0.1667, 0.2436], ["C", 0.3333, 0.5, 0.2436], ["C", 0.5, 0.8333, 0.2436], ["C", 0.5, 0.3333, 0.2436], ["C", 0.6667, 0.6667, 0.2436], ["C", 0.8333, 0.0, 0.2436], ["C", 0.6667, 0.1667, 0.2436], ["C", 0.8333, 0.5, 0.2436], ["C", 0.0, 0.8333, 0.2436], ["C", 0.0, 0.3333, 0.2436], ["H", 0.1667, 0.6667, 0.268], ["H", 0.3333, 0.0, 0.268], ["H", 0.1667, 0.1667, 0.268], ["H", 0.3333, 0.5, 0.268], ["H", 0.5, 0.8333, 0.268], ["H", 0.5, 0.3333, 0.268], ["H", 0.6667, 0.6667, 0.268], ["H", 0.8333, 0.0, 0.268], ["H", 0.6667, 0.1667, 0.268], ["H", 0.8333, 0.5, 0.268], ["H", 0.0, 0.8333, 0.268], ["H", 0.0, 0.3333, 0.268], ["O", 0.4339, 0.7976, 0.916], ["O", 0.9073, 0.8362, 0.9074], ["O", 0.0913, 0.681, 0.7449], ["Ti", 0.446, 0.8843, 0.8094], ["Ti", 0.3713, 0.3223, 0.8061], ["Ti", 0.0059, 0.8404, 0.6846], ["O", 0.4129, 0.7709, 0.7698], ["O", 0.9542, 0.3043, 0.8448], ["Ti", 0.1495, 0.1609, 0.9394], ["Ti", 0.7012, 0.6897, 0.7276], ["Ti", 0.0289, 0.3671, 0.6885], ["O", 0.3247, 0.9867, 0.7543], ["O", 0.3462, 0.6562, 0.9638], ["O", 0.4889, 0.2684, 0.7756], ["O", 0.5075, 0.4891, 0.6606], ["O", 0.7778, 0.4242, 0.7614], ["O", 0.2267, 0.1445, 0.9034], ["O", 0.3684, 0.6873, 0.6609], ["O", 0.9684, 0.107, 0.8093], ["Ti", 0.5109, 0.8222, 0.6868], ["Ti", 0.7449, 0.747, 0.8805], ["O", 0.7157, 0.1231, 0.8875], ["O", 0.1208, 0.9391, 0.8515], ["Ti", 0.5098, 0.6922, 0.9396], ["Ti", 0.9787, 0.976, 0.8373], ["Ti", 0.1659, 0.1598, 0.6872], ["O", 0.8338, 0.194, 0.6612], ["O", 0.6491, 0.8253, 0.9632], ["O", 0.0431, 0.2044, 0.7097], ["O", 0.8393, 0.1913, 0.963], ["O", 0.9701, 0.3983, 0.9035], ["O", 0.9082, 0.6493, 0.8024], ["Ti", 0.5038, 0.6608, 0.7839], ["Ti", 0.9078, 0.2044, 0.8796], ["Ti", 0.9911, 0.3335, 0.9426], ["O", 0.0153, 0.0018, 0.6607], ["O", 0.5237, 0.2057, 0.7125], ["O", 0.7828, 0.1902, 0.7729], ["Ti", 0.6741, 0.1729, 0.69], ["Ti", 0.551, 0.9438, 0.8842], ["O", 0.4565, 0.9752, 0.9629], ["O", 0.8336, 0.6803, 0.9649], ["O", 0.015, 0.0014, 0.9621], ["O", 0.148, 0.8267, 0.6624], ["O", 0.2423, 0.8119, 0.8079], ["O", 0.5221, 0.3261, 0.9048], ["O", 0.0169, 0.6391, 0.8543], ["O", 0.2256, 0.3541, 0.8187], ["O", 0.3541, 0.4829, 0.7666], ["Ti", 0.3731, 0.1609, 0.7424], ["O", 0.8228, 0.791, 0.8399], ["O", 0.8714, 0.991, 0.7498], ["O", 0.9324, 0.0548, 0.8687], ["O", 0.841, 0.5678, 0.9156], ["O", 0.3332, 0.1916, 0.6612], ["O", 0.4485, 0.9159, 0.852], ["Ti", 0.0838, 0.7929, 0.8239], ["O", 0.5329, 0.7698, 0.817], ["O", 0.159, 0.8429, 0.9623], ["O", 0.0484, 0.267, 0.7641], ["O", 0.3075, 0.1817, 0.9632], ["Ti", 0.6608, 0.2653, 0.7874], ["O", 0.5066, 0.5143, 0.9623], ["O", 0.011, 0.4951, 0.9638], ["Ti", 0.6342, 0.4682, 0.9307], ["O", 0.8541, 0.6991, 0.6608], ["O", 0.6653, 0.8492, 0.6606], ["O", 0.6504, 0.3259, 0.6621], ["Ti", 0.9894, 0.5746, 0.8913], ["O", 0.6588, 0.3641, 0.962], ["O", 0.566, 0.7318, 0.7144], ["O", 0.7021, 0.3805, 0.8211], ["O", 0.0415, 0.9241, 0.7971], ["O", 0.6239, 0.5002, 0.7158], ["Ti", 0.381, 0.1741, 0.8823], ["O", 0.5307, 0.5085, 0.8109], ["O", 0.6896, 0.5606, 0.8648], ["O", 0.1508, 0.0142, 0.7097], ["O", 0.5473, 0.0702, 0.8009], ["O", 0.6761, 0.6997, 0.7684], ["O", 0.3986, 0.0163, 0.903], ["O", 0.1501, 0.3197, 0.6602], ["Ti", 0.9555, 0.5572, 0.7717], ["O", 0.5329, 0.0139, 0.6623], ["O", 0.3313, 0.2995, 0.7137], ["O", 0.1517, 0.3244, 0.9641], ["Ti", 0.2191, 0.3655, 0.7397], ["O", 0.3644, 0.8297, 0.7091], ["Ti", 0.2875, 0.8024, 0.7448], ["Ti", 0.8459, 0.1473, 0.7398], ["Ti", 0.7203, 0.5601, 0.825], ["O", 0.8567, 0.3025, 0.7121], ["O", 0.8926, 0.7706, 0.7182], ["Ti", 0.3255, 0.8774, 0.932], ["O", 0.3799, 0.2326, 0.8425], ["O", 0.6708, 0.0362, 0.7143], ["O", 0.0442, 0.481, 0.7942], ["O", 0.1229, 0.7338, 0.9129], ["O", 0.0174, 0.4932, 0.6615], ["O", 0.0245, 0.209, 0.9172], ["O", 0.6424, 0.837, 0.8803], ["Ti", 0.519, 0.3667, 0.6886], ["Ti", 0.0461, 0.3218, 0.808], ["O", 0.1732, 0.4772, 0.7164], ["Ti", 0.0291, 0.0589, 0.7736], ["Ti", 0.9714, 0.7605, 0.9346], ["O", 0.6073, 0.6247, 0.9145], ["O", 0.2347, 0.1912, 0.7683]]}, "structure_after_r2scan": {"lattice_angstrom": [[9.228, 5.328, 0.0], [-9.228, 5.328, 0.0], [0.0, 0.0, 43.926]], "sites_fractional": [["Si", 0.0046, 0.4992, 0.6245], ["Si", 0.1668, 0.8308, 0.6247], ["Si", 0.0027, 0.999, 0.6224], ["Si", 0.1655, 0.3314, 0.6228], ["Si", 0.3415, 0.6695, 0.6243], ["Si", 0.3353, 0.1697, 0.6234], ["Si", 0.5022, 0.4987, 0.6237], ["Si", 0.6688, 0.8359, 0.6236], ["Si", 0.5054, 0.0007, 0.6242], ["Si", 0.6656, 0.332, 0.6242], ["Si", 0.8364, 0.6704, 0.6237], ["Si", 0.8344, 0.1699, 0.6237], ["C", 0.1707, 0.6667, 0.6106], ["C", 0.3354, 0.0001, 0.6114], ["C", 0.1679, 0.1663, 0.6088], ["C", 0.3347, 0.4989, 0.6102], ["C", 0.5031, 0.8357, 0.6086], ["C", 0.5021, 0.3333, 0.6088], ["C", 0.668, 0.6674, 0.6099], ["C", 0.8368, 0.0026, 0.6101], ["C", 0.6678, 0.168, 0.6093], ["C", 0.8354, 0.5004, 0.6114], ["C", 0.0029, 0.8337, 0.6086], ["C", 0.0011, 0.3337, 0.6088], ["Si", 0.1674, 0.6666, 0.5672], ["Si", 0.3336, 0.9997, 0.5673], ["Si", 0.1667, 0.1665, 0.5662], ["Si", 0.3335, 0.4998, 0.5669], ["Si", 0.5003, 0.8338, 0.5664], ["Si", 0.5004, 0.3332, 0.5664], ["Si", 0.6667, 0.6667, 0.5668], ["Si", 0.8339, 0.0006, 0.5668], ["Si", 0.6666, 0.1668, 0.5666], ["Si", 0.8336, 0.4998, 0.5673], ["Si", 0.0005, 0.8333, 0.5663], ["Si", 1.0, 0.3333, 0.5664], ["C", 0.1667, 0.5, 0.5523], ["C", 0.3333, 0.8333, 0.5523], ["C", 0.1667, 1.0, 0.5523], ["C", 0.3333, 0.3333, 0.5523], ["C", 0.5, 0.6667, 0.5523], ["C", 0.5, 0.1667, 0.5523], ["C", 0.6667, 0.5, 0.5523], ["C", 0.8333, 0.8333, 0.5523], ["C", 0.6667, 1.0, 0.5523], ["C", 0.8333, 0.3333, 0.5523], ["C", 0.0, 0.6667, 0.5523], ["C", 0.0, 0.1667, 0.5523], ["Si", 0.1667, 0.5, 0.5092], ["Si", 0.3333, 0.8333, 0.5092], ["Si", 0.1667, 1.0, 0.5092], ["Si", 0.3333, 0.3333, 0.5092], ["Si", 0.5, 0.6667, 0.5092], ["Si", 0.5, 0.1667, 0.5092], ["Si", 0.6667, 0.5, 0.5092], ["Si", 0.8333, 0.8333, 0.5092], ["Si", 0.6667, 1.0, 0.5092], ["Si", 0.8333, 0.3333, 0.5092], ["Si", 0.0, 0.6667, 0.5092], ["Si", 0.0, 0.1667, 0.5092], ["C", 0.1667, 0.6667, 0.4949], ["C", 0.3333, 0.0, 0.4949], ["C", 0.1667, 0.1667, 0.4949], ["C", 0.3333, 0.5, 0.4949], ["C", 0.5, 0.8333, 0.4949], ["C", 0.5, 0.3333, 0.4949], ["C", 0.6667, 0.6667, 0.4949], ["C", 0.8333, 0.0, 0.4949], ["C", 0.6667, 0.1667, 0.4949], ["C", 0.8333, 0.5, 0.4949], ["C", 0.0, 0.8333, 0.4949], ["C", 0.0, 0.3333, 0.4949], ["Si", 0.1667, 0.6667, 0.4519], ["Si", 0.3333, 0.0, 0.4519], ["Si", 0.1667, 0.1667, 0.4519], ["Si", 0.3333, 0.5, 0.4519], ["Si", 0.5, 0.8333, 0.4519], ["Si", 0.5, 0.3333, 0.4519], ["Si", 0.6667, 0.6667, 0.4519], ["Si", 0.8333, 0.0, 0.4519], ["Si", 0.6667, 0.1667, 0.4519], ["Si", 0.8333, 0.5, 0.4519], ["Si", 0.0, 0.8333, 0.4519], ["Si", 0.0, 0.3333, 0.4519], ["C", 1.0, 0.5, 0.4377], ["C", 0.1667, 0.8333, 0.4377], ["C", 0.0, 0.0, 0.4377], ["C", 0.1667, 0.3333, 0.4377], ["C", 0.3333, 0.6667, 0.4377], ["C", 0.3333, 0.1667, 0.4377], ["C", 0.5, 0.5, 0.4377], ["C", 0.6667, 0.8333, 0.4377], ["C", 0.5, 1.0, 0.4377], ["C", 0.6667, 0.3333, 0.4377], ["C", 0.8333, 0.6667, 0.4377], ["C", 0.8333, 0.1667, 0.4377], ["Si", 1.0, 0.5, 0.3946], ["Si", 0.1667, 0.8333, 0.3946], ["Si", 0.0, 0.0, 0.3946], ["Si", 0.1667, 0.3333, 0.3946], ["Si", 0.3333, 0.6667, 0.3946], ["Si", 0.3333, 0.1667, 0.3946], ["Si", 0.5, 0.5, 0.3946], ["Si", 0.6667, 0.8333, 0.3946], ["Si", 0.5, 1.0, 0.3946], ["Si", 0.6667, 0.3333, 0.3946], ["Si", 0.8333, 0.6667, 0.3946], ["Si", 0.8333, 0.1667, 0.3946], ["C", 0.1667, 0.6667, 0.3802], ["C", 0.3333, 0.0, 0.3802], ["C", 0.1667, 0.1667, 0.3802], ["C", 0.3333, 0.5, 0.3802], ["C", 0.5, 0.8333, 0.3802], ["C", 0.5, 0.3333, 0.3802], ["C", 0.6667, 0.6667, 0.3802], ["C", 0.8333, 0.0, 0.3802], ["C", 0.6667, 0.1667, 0.3802], ["C", 0.8333, 0.5, 0.3802], ["C", 0.0, 0.8333, 0.3802], ["C", 0.0, 0.3333, 0.3802], ["H", 0.1667, 0.6667, 0.3559], ["H", 0.3333, 0.0, 0.3559], ["H", 0.1667, 0.1667, 0.3559], ["H", 0.3333, 0.5, 0.3559], ["H", 0.5, 0.8333, 0.3559], ["H", 0.5, 0.3333, 0.3559], ["H", 0.6667, 0.6667, 0.3559], ["H", 0.8333, 0.0, 0.3559], ["H", 0.6667, 0.1667, 0.3559], ["H", 0.8333, 0.5, 0.3559], ["H", 0.0, 0.8333, 0.3559], ["H", 0.0, 0.3333, 0.3559], ["Si", 0.9998, 0.4986, 0.0003], ["Si", 0.1645, 0.834, 0.9996], ["Si", 0.9997, 0.9985, 0.9999], ["Si", 0.1637, 0.3308, 0.0018], ["Si", 0.3323, 0.6634, 0.0004], ["Si", 0.3287, 0.1685, 0.9998], ["Si", 0.498, 0.4981, 0.0004], ["Si", 0.6632, 0.8313, 0.0008], ["Si", 0.4913, 0.9945, 0.9993], ["Si", 0.6635, 0.3358, 0.9991], ["Si", 0.8315, 0.666, 0.0014], ["Si", 0.8298, 0.1667, 0.0002], ["C", 0.1664, 0.6673, 0.0136], ["C", 0.3296, 0.001, 0.0138], ["C", 0.1629, 0.1649, 0.0153], ["C", 0.3313, 0.4973, 0.0146], ["C", 0.4977, 0.8324, 0.0146], ["C", 0.4973, 0.3324, 0.0142], ["C", 0.6644, 0.6655, 0.0147], ["C", 0.8316, 0.9992, 0.0131], ["C", 0.6611, 0.165, 0.0124], ["C", 0.8326, 0.4989, 0.0141], ["C", 0.9986, 0.8327, 0.0145], ["C", 0.9974, 0.3318, 0.0151], ["Si", 0.1667, 0.667, 0.057], ["Si", 0.3326, 0.0002, 0.057], ["Si", 0.1659, 0.1661, 0.0577], ["Si", 0.3331, 0.4994, 0.0575], ["Si", 0.4995, 0.8332, 0.0574], ["Si", 0.4994, 0.333, 0.0572], ["Si", 0.666, 0.6662, 0.0575], ["Si", 0.8332, 0.9999, 0.057], ["Si", 0.6652, 0.1663, 0.0566], ["Si", 0.8332, 0.4995, 0.0572], ["Si", 0.0002, 0.8335, 0.0574], ["Si", 0.9995, 0.333, 0.0577], ["C", 0.1667, 0.5, 0.0715], ["C", 0.3333, 0.8333, 0.0715], ["C", 0.1667, 1.0, 0.0715], ["C", 0.3333, 0.3333, 0.0715], ["C", 0.5, 0.6667, 0.0715], ["C", 0.5, 0.1667, 0.0715], ["C", 0.6667, 0.5, 0.0715], ["C", 0.8333, 0.8333, 0.0715], ["C", 0.6667, 1.0, 0.0715], ["C", 0.8333, 0.3333, 0.0715], ["C", 0.0, 0.6667, 0.0715], ["C", 0.0, 0.1667, 0.0715], ["Si", 0.1667, 0.5, 0.1146], ["Si", 0.3333, 0.8333, 0.1146], ["Si", 0.1667, 1.0, 0.1146], ["Si", 0.3333, 0.3333, 0.1146], ["Si", 0.5, 0.6667, 0.1146], ["Si", 0.5, 0.1667, 0.1146], ["Si", 0.6667, 0.5, 0.1146], ["Si", 0.8333, 0.8333, 0.1146], ["Si", 0.6667, 1.0, 0.1146], ["Si", 0.8333, 0.3333, 0.1146], ["Si", 0.0, 0.6667, 0.1146], ["Si", 0.0, 0.1667, 0.1146], ["C", 0.1667, 0.6667, 0.129], ["C", 0.3333, 0.0, 0.129], ["C", 0.1667, 0.1667, 0.129], ["C", 0.3333, 0.5, 0.129], ["C", 0.5, 0.8333, 0.129], ["C", 0.5, 0.3333, 0.129], ["C", 0.6667, 0.6667, 0.129], ["C", 0.8333, 0.0, 0.129], ["C", 0.6667, 0.1667, 0.129], ["C", 0.8333, 0.5, 0.129], ["C", 0.0, 0.8333, 0.129], ["C", 0.0, 0.3333, 0.129], ["Si", 0.1667, 0.6667, 0.172], ["Si", 0.3333, 0.0, 0.172], ["Si", 0.1667, 0.1667, 0.172], ["Si", 0.3333, 0.5, 0.172], ["Si", 0.5, 0.8333, 0.172], ["Si", 0.5, 0.3333, 0.172], ["Si", 0.6667, 0.6667, 0.172], ["Si", 0.8333, 0.0, 0.172], ["Si", 0.6667, 0.1667, 0.172], ["Si", 0.8333, 0.5, 0.172], ["Si", 0.0, 0.8333, 0.172], ["Si", 0.0, 0.3333, 0.172], ["C", 1.0, 0.5, 0.1862], ["C", 0.1667, 0.8333, 0.1862], ["C", 0.0, 0.0, 0.1862], ["C", 0.1667, 0.3333, 0.1862], ["C", 0.3333, 0.6667, 0.1862], ["C", 0.3333, 0.1667, 0.1862], ["C", 0.5, 0.5, 0.1862], ["C", 0.6667, 0.8333, 0.1862], ["C", 0.5, 1.0, 0.1862], ["C", 0.6667, 0.3333, 0.1862], ["C", 0.8333, 0.6667, 0.1862], ["C", 0.8333, 0.1667, 0.1862], ["Si", 1.0, 0.5, 0.2293], ["Si", 0.1667, 0.8333, 0.2293], ["Si", 0.0, 0.0, 0.2293], ["Si", 0.1667, 0.3333, 0.2293], ["Si", 0.3333, 0.6667, 0.2293], ["Si", 0.3333, 0.1667, 0.2293], ["Si", 0.5, 0.5, 0.2293], ["Si", 0.6667, 0.8333, 0.2293], ["Si", 0.5, 1.0, 0.2293], ["Si", 0.6667, 0.3333, 0.2293], ["Si", 0.8333, 0.6667, 0.2293], ["Si", 0.8333, 0.1667, 0.2293], ["C", 0.1667, 0.6667, 0.2436], ["C", 0.3333, 0.0, 0.2436], ["C", 0.1667, 0.1667, 0.2436], ["C", 0.3333, 0.5, 0.2436], ["C", 0.5, 0.8333, 0.2436], ["C", 0.5, 0.3333, 0.2436], ["C", 0.6667, 0.6667, 0.2436], ["C", 0.8333, 0.0, 0.2436], ["C", 0.6667, 0.1667, 0.2436], ["C", 0.8333, 0.5, 0.2436], ["C", 0.0, 0.8333, 0.2436], ["C", 0.0, 0.3333, 0.2436], ["H", 0.1667, 0.6667, 0.268], ["H", 0.3333, 0.0, 0.268], ["H", 0.1667, 0.1667, 0.268], ["H", 0.3333, 0.5, 0.268], ["H", 0.5, 0.8333, 0.268], ["H", 0.5, 0.3333, 0.268], ["H", 0.6667, 0.6667, 0.268], ["H", 0.8333, 0.0, 0.268], ["H", 0.6667, 0.1667, 0.268], ["H", 0.8333, 0.5, 0.268], ["H", 0.0, 0.8333, 0.268], ["H", 0.0, 0.3333, 0.268], ["O", 0.4418, 0.7828, 0.9154], ["O", 0.911, 0.8177, 0.9063], ["O", 0.08, 0.6475, 0.7447], ["Ti", 0.4325, 0.8488, 0.8099], ["Ti", 0.3723, 0.2879, 0.806], ["Ti", 0.0049, 0.829, 0.6837], ["O", 0.4109, 0.7472, 0.7694], ["O", 0.9588, 0.2826, 0.8453], ["Ti", 0.1515, 0.1529, 0.9392], ["Ti", 0.7073, 0.678, 0.7277], ["Ti", 0.0184, 0.3525, 0.6876], ["O", 0.3134, 0.9548, 0.753], ["O", 0.3434, 0.6565, 0.9633], ["O", 0.4727, 0.2301, 0.7749], ["O", 0.5084, 0.4833, 0.6607], ["O", 0.7684, 0.3918, 0.7617], ["O", 0.2236, 0.1272, 0.9032], ["O", 0.3728, 0.6828, 0.6606], ["O", 0.957, 0.079, 0.809], ["Ti", 0.5168, 0.8138, 0.6868], ["Ti", 0.7443, 0.7231, 0.8791], ["O", 0.7115, 0.0985, 0.8857], ["O", 0.1233, 0.919, 0.8502], ["Ti", 0.5114, 0.6797, 0.9406], ["Ti", 0.9797, 0.9564, 0.8376], ["Ti", 0.167, 0.1556, 0.6862], ["O", 0.8313, 0.1885, 0.6608], ["O", 0.65, 0.8182, 0.9631], ["O", 0.0347, 0.1861, 0.7088], ["O", 0.8375, 0.1804, 0.9627], ["O", 0.9587, 0.377, 0.9032], ["O", 0.8994, 0.6202, 0.8014], ["Ti", 0.4958, 0.6325, 0.7832], ["Ti", 0.9058, 0.1826, 0.8798], ["Ti", 0.9882, 0.323, 0.9425], ["O", 0.0173, 0.9948, 0.6606], ["O", 0.5111, 0.1857, 0.7112], ["O", 0.758, 0.1504, 0.7697], ["Ti", 0.6641, 0.1604, 0.6889], ["Ti", 0.5507, 0.9163, 0.8825], ["O", 0.4592, 0.9677, 0.9625], ["O", 0.8338, 0.6722, 0.9642], ["O", 0.0146, 0.9995, 0.9622], ["O", 0.1487, 0.8208, 0.6619], ["O", 0.2286, 0.7771, 0.8064], ["O", 0.5191, 0.3115, 0.9058], ["O", 0.0021, 0.6139, 0.854], ["O", 0.2236, 0.3176, 0.8178], ["O", 0.344, 0.4607, 0.7661], ["Ti", 0.3466, 0.1208, 0.7386], ["O", 0.8293, 0.7698, 0.8397], ["O", 0.8656, 0.9653, 0.7477], ["O", 0.9333, 0.0341, 0.8692], ["O", 0.8347, 0.5508, 0.9147], ["O", 0.332, 0.1881, 0.6605], ["O", 0.4336, 0.8819, 0.8525], ["Ti", 0.0744, 0.7686, 0.8229], ["O", 0.5134, 0.729, 0.8178], ["O", 0.1599, 0.8348, 0.9616], ["O", 0.0342, 0.2373, 0.7642], ["O", 0.3103, 0.1785, 0.963], ["Ti", 0.6439, 0.2291, 0.7862], ["O", 0.5028, 0.5067, 0.9626], ["O", 0.0074, 0.4864, 0.9631], ["Ti", 0.6317, 0.4561, 0.9309], ["O", 0.853, 0.6942, 0.6606], ["O", 0.6676, 0.846, 0.6602], ["O", 0.6463, 0.3161, 0.6621], ["Ti", 0.9838, 0.5547, 0.8912], ["O", 0.659, 0.3563, 0.9622], ["O", 0.5748, 0.7204, 0.7134], ["O", 0.6921, 0.3458, 0.8208], ["O", 0.0349, 0.8988, 0.7965], ["O", 0.6293, 0.4891, 0.7155], ["Ti", 0.3806, 0.1541, 0.8836], ["O", 0.527, 0.4747, 0.8094], ["O", 0.6799, 0.5366, 0.8639], ["O", 0.1661, 0.0131, 0.7096], ["O", 0.5361, 0.0347, 0.8015], ["O", 0.6716, 0.677, 0.7685], ["O", 0.3906, 0.9937, 0.9035], ["O", 0.1457, 0.3107, 0.6601], ["Ti", 0.9479, 0.5239, 0.7719], ["O", 0.5286, 0.0058, 0.6617], ["O", 0.3273, 0.2948, 0.7126], ["O", 0.1518, 0.3191, 0.9637], ["Ti", 0.2065, 0.3434, 0.7396], ["O", 0.359, 0.803, 0.7098], ["Ti", 0.2783, 0.7702, 0.7448], ["Ti", 0.8335, 0.1191, 0.7374], ["Ti", 0.7147, 0.525, 0.8241], ["O", 0.8474, 0.2821, 0.7121], ["O", 0.9005, 0.7596, 0.7184], ["Ti", 0.328, 0.8585, 0.9329], ["O", 0.3833, 0.2053, 0.8434], ["O", 0.6622, 0.0151, 0.7117], ["O", 0.0412, 0.4521, 0.7942], ["O", 0.1206, 0.7108, 0.9129], ["O", 0.0147, 0.4851, 0.6617], ["O", 0.0289, 0.2022, 0.9168], ["O", 0.6411, 0.8126, 0.876], ["Ti", 0.5149, 0.3586, 0.6883], ["Ti", 0.0468, 0.2943, 0.8081], ["O", 0.1612, 0.4566, 0.717], ["Ti", 0.019, 0.0329, 0.7728], ["Ti", 0.972, 0.7436, 0.934], ["O", 0.6074, 0.614, 0.9147], ["O", 0.2225, 0.1626, 0.7658]]}, "definitions": "The barrier for holes is the channel's valence edge less the insulator's, and that for electrons is the insulator's conduction edge less the channel's. By our own rule, the glass's valence edge passes over one filled level for every 20 anions, which in oxides usually puts it 0.2 to 0.7 eV under the highest, and with nitrogen can put it further. Its conduction edge passes over up to as many empty levels that are spread over fewer than ten atoms.", "notes_on_the_results": {"known_limit": "Against 12 measured cases on GaN and SiC, ten of this method's conduction edges were within about 0.8 eV, as often high as low. MgO's was about 3 eV too low, and that of an oxide of Al and Ti 1.5 eV too high. So a change in the barrier for electrons between insulators was no better than predicting none. "}, "run_times": ["r²SCAN and HSE06 on the channel's crystal (8 atoms): 8 s on 16 vCPUs (Intel Xeon).", "melt, quench and vibrations of the glass with PET-MAD, 6 runs (105 atoms): 1,273 to 3,228 s each on 4 vCPUs (AMD EPYC, Intel Xeon).", "r²SCAN relaxation of the glass in the DFT code, 6 runs (105 atoms): 143 to 1,404 s each on 16 vCPUs (AMD EPYC, Intel Xeon).", "levels of the glass in the DFT code, once with HSE06 and twice with dielectric-dependent PBE0, 6 runs (105 atoms): 282 to 732 s each on 16 vCPUs (AMD EPYC).", "melt and quench of the insulator on the channel with PET-MAD, 10 runs (276 atoms): 699 to 2,722 s each on 16 vCPUs (AMD EPYC, Intel Xeon).", "r²SCAN relaxation of the stack in the DFT code, 10 runs (372 atoms): 175 to 403 s each on 16 vCPUs (AMD EPYC, Intel Xeon)."]}